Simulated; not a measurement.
{"formula": "Cd2TeSe", "space_group": "I-42d", "property": "point defect", "of": {"defect": "Te vacancy"}, "method": {"name": "HSE06 supercell at one k-point, with the atoms held where r²SCAN+rVV10 left them after a search in PBEsol, and corrected for its size", "program": "VASP 6.6.1, with our DFT code for the band gap and the permittivities, and pydefect 0.10.1 for the correction", "known_error": "Seven anion vacancies' levels were 0.5 eV from measured ones on average."}, "notes": ["Charges from +2 to 0 were calculated, in a supercell of 48 atoms whose images lie 11.8 Å apart. There, at one mean-value k-point, away from Γ, VASP relaxed seven defect structures with PBEsol, and then, with r²SCAN+rVV10, the best at each charge that the defect held. A relaxation stops, often at its first step in the second functional, once it is predicted to gain under 4 meV more in the first or 8 meV in the second, and that gain is counted. One that runs out of steps may have up to 50 meV left. The size correction (after Kumagai and Oba) uses a static permittivity of 10.3.", "The remaining notes are on the crystal's structure and ground state.", "Without spin–orbit coupling, a narrow gap in r²SCAN+rVV10 of a compound of Sb, Te, Hg or Tl can be too wide as well as too narrow.", "With spin–orbit coupling a gap in r²SCAN+rVV10 is usually too narrow, so it needn't be nearer the real one than the gap without."], "caution": "Some of these results are doubtful; see the notes after them.", "structure": {"cell": {"a": 6.308, "c": 12.609}, "sites": [["Cd", "8d", 0.2721, 0.25, 0.125], ["Te", "4a", 0, 0, 0], ["Se", "4b", 0, 0, 0.5]], "relaxed_in": "r²SCAN+rVV10", "starting_structure": "a calculated one from the Alexandria database"}, "values": {"host_band_gap_eV": 1.47, "stable_charges": [2, 0], "further_charges_may_be_stable": true, "transition_levels": [{"charges": "+2/0", "above_valence_band_eV": 1.12, "below_conduction_band_eV": 0.35}]}, "ground_state": {"method": "r²SCAN+rVV10", "program": "our DFT code", "energy_above_hull_meV_per_atom": 7, "magnetic_order": "none"}, "notes_on_the_results": {"notes": ["VASP then ran HSE06 on two of the defect's structures and on the perfect cell, with the atoms held. Those are the states that were stable in r²SCAN or might become so, and the hybrid hasn't tested any other charge. The valence-band top is the perfect cell's highest level, moved by r²SCAN's step from its k-point to the true top, and the gap of 1.5 eV is HSE06's by our DFT code. These values leave out spin–orbit coupling, which narrows the ground state's gap by 0.19 eV.", "As the Fermi level rises through the gap, the defect's charge goes from +2 to 0. (+2/0) lies 1.12 eV above the valence-band top and 0.35 eV below the conduction-band bottom. It takes more than one electron at once (negative U), and there the charge +1 lies 0.30 eV higher by a hydrogen-like estimate. No negative state was found to be stable in the gap.", "Counting from the valence-band top, the study from r²SCAN+rVV10's energies, in the same gap, has (+2/0) at 0.87 eV.", "At a charge of +2, its 4 nearest Cd (at first 2.81 Å away) move about 0.6 Å outwards. At a charge of 0, its 4 nearest Cd (at first 2.81 Å away) move by up to 0.5 Å outwards and 0.9 Å inwards.", "No run was made at a negative charge, since the search stops where PBEsol shows no level of the defect's own for more electrons, so such a state isn't ruled out."]}, "run_times": {"this_property": ["Our DFT code, r²SCAN single point, 2 runs (8 atoms): 8 s (36 k-points) and 12 s (147 k-points) on 4 vCPUs (AMD EPYC).", "Our DFT code, r²SCAN single point with band energies, 3 runs (8 atoms): from 8 s (75 k-points, bands at 4 k-points) to 13 s (36 k-points, bands at 39 k-points) on 4 vCPUs (AMD EPYC), summing to 30 s.", "Our DFT code, HSE06 single point (8 atoms, 75 k-points): 37 s on 16 vCPUs (AMD EPYC).", "Our DFT code, r²SCAN DFPT Γ-point phonons, permittivity and Born charges with their ground state (8 atoms, 5×5×5 k-mesh, 7×7×7 k-mesh for the density and further k-points of its own for the field's response): 2.1 min on 16 vCPUs (AMD EPYC).", "pydefect, finite-size charge corrections, 6 runs: 2 s each on 4 vCPUs (AMD EPYC), summing to 12 s.", "Its runs, timed or not, include those on the perfect crystal, and the semilocal search for the defect's structures."]}}